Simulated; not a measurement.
{"formula": "Ca3Ni2Ge4", "space_group": "C2/m", "property": "electric field gradients and quadrupole couplings", "method": {"name": "r²SCAN", "program": "our DFT code", "known_error": "In our tests on 74 crystals, 83 quadrupole couplings of various elements lay typically 10% from the measured ones, and within 25% four times in five, though small ones can be far off."}, "notes": ["The gradients are for atoms at rest. Vzz is the tensor's principal value of largest size. A coupling is the size of eQVzz/h, for the isotope's tabulated quadrupole moment Q (Stone, IAEA, INDC(NDS)-0833, 2021). A site's number counts its element's sites in the structure's order.", "The gradient at Ni is less sure than the known error says. In our repeats of gradients over 0.3 × 10²¹ V/m² that passed our other checks, our DFT code's and VASP's sizes differed by over a quarter at 17 of 48 sites of Ni and 12 of 44 of Ir, against 4% of all others."], "caution": "Some of these results are doubtful; see the notes after them.", "values": {"sites": {"Ca1": {"Vzz_1e21_V_per_m2": 1.21, "asymmetry": 0.11, "Vzz_axis": "towards a neighbouring Ge", "isotope": "43Ca", "quadrupole_coupling_size_MHz": 1.2, "highest_NQR_line_MHz": 0.256}, "Ca2": {"Vzz_1e21_V_per_m2": -0.52, "asymmetry": 0.87, "Vzz_axis": "at 65° to its shortest bond (to Ge)", "isotope": "43Ca", "quadrupole_coupling_size_MHz": 0.517, "highest_NQR_line_MHz": 0.102}, "Ni": {"Vzz_1e21_V_per_m2": 2.26, "asymmetry": 0.17, "isotope": "61Ni", "quadrupole_coupling_size_MHz": 8.84, "highest_NQR_line_MHz": 4.44}, "Ge1": {"Vzz_1e21_V_per_m2": -11.8, "asymmetry": 0.65, "isotope": "73Ge", "quadrupole_coupling_size_MHz": 55.8, "highest_NQR_line_MHz": 8.98}, "Ge2": {"Vzz_1e21_V_per_m2": -10.5, "asymmetry": 0.72, "isotope": "73Ge", "quadrupole_coupling_size_MHz": 49.8, "highest_NQR_line_MHz": 7.94}}}, "structure": {"cell": {"a": 10.733, "b": 4.202, "c": 8.159, "beta": 106.17}, "sites": [["Ca", "2a", 0, 0, 0], ["Ca", "4i", 0.3856, 0, 0.3101], ["Ni", "4i", 0.3148, 0, 0.6497], ["Ge", "4i", 0.1151, 0, 0.4122], ["Ge", "4i", 0.2829, 0, 0.9227]], "relaxed_in": "r²SCAN", "starting_structure": "a calculated one from the Alexandria database"}, "ground_state": {"method": "r²SCAN", "program": "our DFT code", "energy_above_hull_meV_per_atom": 40, "magnetic_order": "none"}, "notes_on_the_results": {"notes": ["At Ni, Ge1 and Ge2, a coarser mesh of k-points may change the gradient by up to a quarter, or by 0.04 × 10²¹ V/m² where it is small.", "Where the asymmetry is near 1, Vzz's sign and axis say little."]}, "run_times": {"this_property": ["Our DFT code, r²SCAN single point with electric field gradients, 2 runs (9 atoms): 24 s (1,296 k-points) and 42 s (2,400 k-points) on 16 vCPUs (AMD EPYC)."]}}